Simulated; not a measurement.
{"formula": "ZrTiO4", "space_group": "P2/c", "property": "effective masses", "method": {"name": "r²SCAN without spin–orbit coupling or phonons, as the bare bands' conductivity masses, averaged over each edge's carriers at 300 K", "program": "The DFT code and BoltzTraP2 26.3.1", "known_error": "In our tests against HSE06 with spin–orbit coupling, r²SCAN's mean masses were 8% off for the electrons of 12 semiconductors and 13% off for the holes of nine, which were mostly too light."}, "notes": ["A carrier's mass is the harmonic mean over directions.", "The distance to the next band is the least at one k-point, among the states within 0.1 eV of the edge.", "Coordinates of k are in the reciprocal axes of the conventional cell.", "The remaining notes are on the crystal's structure and ground state.", "In a wide-gap oxide of Ti, V, Nb, Ta, Mo or W, the gap in r²SCAN is typically 0 to 15% below the measured edge of absorption, by our tests."], "structure": {"cell": {"a": 4.9, "b": 5.188, "c": 5.046, "beta": 97.33}, "sites": [["Zr", "2e", 0, 0.2369, 0.25], ["Ti", "2f", 0.5, 0.6947, 0.25], ["O", "4g", 0.239, 0.0778, 0.5913], ["O", "4g", 0.256, 0.4354, 0.9944]], "relaxed_in": "r²SCAN", "starting_structure": "a calculated one from the Alexandria database"}, "values": {"electron_mass_mₑ": 2.5, "electron_masses_by_direction_mₑ": {"at 29° from a": 1.5, "at 29° from the normal to the ab plane": 3.1, "along b": 4.8}, "electron_density_of_states_mass_mₑ": 4.2, "effective_density_of_conduction_states_at_300_K_per_cm3": 2.2e+20, "conduction_bottom_at": "near k = (0.41, 0.5, 0.41)", "distance_to_the_next_conduction_band_eV": 0.0, "hole_mass_mₑ": 2.3, "hole_masses_by_direction_mₑ": {"along b": 1.7, "at 36° from c": 1.9, "at 36° from the normal to the bc plane": 4.9}, "hole_density_of_states_mass_mₑ": 3.4, "effective_density_of_valence_states_at_300_K_per_cm3": 1.6e+20, "valence_top_at": "Γ", "distance_to_the_next_valence_band_eV": 0.0}, "ground_state": {"method": "r²SCAN", "program": "dft", "energy_above_hull_meV_per_atom": 5, "magnetic_order": "none"}, "run_times": {"this_property": ["r²SCAN single point with band energies, 5 runs (12 atoms, 90 k-points): from 6 s (bands at 260 k-points) to 7 s (bands at 320 k-points) on 16 vCPUs, summing to 33 s.", "r²SCAN single point with band energies (12 atoms, 90 k-points, bands at 1 k-point): 4 s on 4 vCPUs (AMD EPYC).", "BoltzTraP2, band interpolation and Boltzmann transport (12 atoms, 7 bands, 650 irreducible k-points): 10 s on 4 vCPUs (AMD EPYC).", "Together these used 9.7 vCPU-minutes."]}}